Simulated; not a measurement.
{"step": "SiH3CH3* → CH3* + SiH3*", "face": "ScSi(010)", "about": "Part of a network of reactions for the thermal atomic layer deposition of ScSi on itself. The slab was cut from the crystal at rev-vdW-DF2's lattice (a = 3.975, b = 9.870, c = 3.658 Å), and is 7.6 Å thick, with its lowest 50% of atoms held and Sc and Si outermost. In rev-vdW-DF2 it had the lowest surface energy of 26 endings of 9 low-index faces that aren't polar, each in its smallest cell, at chemical potentials midway between those of the film's equilibria with its two neighbouring solids. In rev-vdW-DF2's tests of this slab with Cl, CO and an adatom, a finer k-mesh than the energies' moved an energy of adsorption by up to 0.01 eV (0.6%), a wider cell (where the site was the same) by 0.007 eV (0.3%), and more held layers by 0.02 eV (1.1%), where the percentages are of those energies' mean size. Its low work function can bring the program's warning of density in the vacuum, but 7.5 Å more vacuum moved the energies of HN(CH₃)₂, CH₃ and Br by at most 0.001 eV (0.1% of their binding).", "method": "Plane-wave PAW DFT in our DFT code. rev-vdW-DF2 made the structures and vibrations, from starts that learned potentials proposed, and r²SCAN+rVV10, optB88-vdW and RPBE are single points on those structures. optB88-vdW is close kin to rev-vdW-DF2, so their agreement shows little, and RPBE has no dispersion, so it binds large fragments too weakly. A star marks what is adsorbed. Each fragment is alone in its cell on a clean face, where a film that grows is crowded and rough. Energies are electronic, with no zero-point energy unless they say so. The slab is Sc32Si32, with its lowest 32 atoms held, in a cell of 1.16 nm² by 25 Å, with a dipole correction. Its k-mesh is 2×2 shifted for structures and 3×3 for energies, which are extrapolated from a Gaussian smearing of 0.2 eV. Each energy had a search for lower electronic states. rev-vdW-DF2's also tested for a magnet, and the other methods have spin only where it found one. Wavenumbers are with the slab held still, so by the reduced mass the stretch of a bond to one of its atoms is too low, by up to about half where that atom is much the lighter. Reactants and products are each at their lowest found, and apart, from runs that aren't among those timed here. For a metal complex that any cycle doses, a whole silane, H2, O2, O3 and N2O, that is only among the forms in which it lands from the gas. Free molecules and solids were relaxed in rev-vdW-DF2 too, in cells and meshes of their own, and each method has one cutoff for them and the slab. Atoms count as bonded within 1.22 times the sum of their covalent radii plus 0.1 Å, and hollows of different stacking aren't told apart.", "search": "The learned potential PET-MAD began 18 scans and 40 guesses with the bonds half made, and refined the lowest, which it also tried at 24 other places. Another learned potential climbed from 32 copies of the lowest tops. DFT tried 4 of the lowest paths, and a lower one may exist. Moves between sites and conformers are taken to be faster than the step. One calculator jumped between all these structures, which is the likely cause of any warning on its trajectory's energy.", "known_errors": ["Against 15 barriers of small molecules on Ru, Rh, Ir and NiAl, derived from measurements (three are those of functionals that match molecular beams, one of them RPBE), the mean absolute error was 0.41 eV (46% of the mean size) in rev-vdW-DF2, 0.50 (55%) in r²SCAN+rVV10, 0.35 (39%) in optB88-vdW and 0.16 (18%) in RPBE. On average rev-vdW-DF2 put the 7 from the gas 0.56 eV (77%) too low, the 5 splittings on the surface 0.29 eV (31%) too low and the 3 recombinations 0.28 eV (22%) too high. In rev-vdW-DF2, 29 differences between them of over 0.2 eV (0.87 on average) were 58% off, and 86% had the right sign. So rev-vdW-DF2 missed our pass mark (0.2 eV and 25%, with differences under 50% off and 85% right in sign). RPBE met it. Trends between faces are barely tested. No measured case had a halogen, a precursor or a large ligand, or was on Mo or a silicide.", "A random 162 steps were searched again on PET-MAD alone, about three times as hard and from another seed. In rev-vdW-DF2 its top was over 0.1 eV lower (about 14% of a typical barrier) in 24, and that much higher in 11. Only 10 of the lower ones were converged saddles that lead to the products, and those were at most 0.5 eV lower.", "As a test of the program alone, VASP made r²SCAN+rVV10 single points on the same structures for 1099 steps of smaller fragments without spin. Its barriers differed from our DFT code's by a mean 0.004 eV (0.6% of their mean size), and by at most 0.03."], "outcome": "The top is a saddle that was converged on DFT's forces, with a negative curvature along its mode. DFT relaxations from its two sides gave the structures before and after it. Those could stop at 0.05 eV/Å, so either may be a shelf and no true minimum.", "top_above_the_reactants_eV": {"rev-vdW-DF2": 0.59, "r²SCAN+rVV10": 0.64, "optB88-vdW": 0.54, "RPBE": 0.61, "range": "0.10 eV, 17% of their mean size (0.10 eV without RPBE)"}, "top_above_the_free_molecule_eV": {"rev-vdW-DF2": -0.5, "r²SCAN+rVV10": -0.54, "optB88-vdW": -0.59, "RPBE": 0.14, "range": "0.73 eV, 165% of their mean size (0.09 eV without RPBE)", "signs": "differ, but only by RPBE's"}, "reaction_energy_eV": {"rev-vdW-DF2": 0.02, "r²SCAN+rVV10": 0.03, "optB88-vdW": -0.04, "RPBE": -0.01, "range": "0.07 eV, of values near zero (0.07 eV without RPBE)", "signs": "too near zero to tell"}, "rates": {"about": "By transition-state theory, at kT/h over the highest in free energy of the top and the two sides, with no tunnelling, diffusion or count of equivalent paths. Where two fragments meet, a constant is per site, and is to be multiplied by both coverages. The adsorbate's atoms vibrate harmonically on a rigid slab, with imaginary modes and those under 50 cm⁻¹ raised to that, which understates the entropy of what is loosely bound.", "°C": [200, 300, 400], "forward": {"rev-vdW-DF2_zero_point_change_to_the_top_eV": -0.08, "rev-vdW-DF2_prefactor_over_the_top_at_300_°C_per_s": "5.9e+12", "log10_rate_constant_per_s": {"rev-vdW-DF2": [7.2, 8.3, 9.0], "r²SCAN+rVV10": [6.7, 7.9, 8.7], "optB88-vdW": [7.8, 8.7, 9.4], "RPBE": [7.0, 8.1, 8.9], "range": [1.1, 0.8, 0.7], "range_without_RPBE": [1.1, 0.8, 0.7]}}, "backward": {"rev-vdW-DF2_zero_point_change_to_the_top_eV": -0.01, "rev-vdW-DF2_prefactor_over_the_top_at_300_°C_per_s": "3.5e+12", "log10_rate_constant_per_s": {"rev-vdW-DF2": [6.5, 7.6, 8.3], "r²SCAN+rVV10": [6.1, 7.3, 8.1], "optB88-vdW": [6.4, 7.5, 8.2], "RPBE": [6.1, 7.2, 8.0], "range": [0.4, 0.4, 0.3], "range_without_RPBE": [0.4, 0.3, 0.2]}}, "from_the_gas": {"about": "Of an ideal gas that is trapped at every collision, and then either leaves or takes this step, on 15 sites a nm².", "collisions_per_site_and_s_at_10_Pa": [12000.0, 11000.0, 10000.0], "log10_chance_per_collision": {"rev-vdW-DF2": [0.0, 0.0, 0.0], "r²SCAN+rVV10": [0.0, 0.0, 0.0], "optB88-vdW": [0.0, 0.0, 0.0], "RPBE": [-4.0, -3.7, -3.5], "range": [4.0, 3.7, 3.5], "range_without_RPBE": [0.0, 0.0, 0.0]}}}, "in_rev-vdW-DF2": {"apart": {"SiH3CH3*": "Si to 2 Sc; H to 1 Sc (×2)", "CH3*": "C to 2 Sc", "SiH3*": "Si to 2 Sc; H to 1 Sc"}, "along_the_path": {"before": {"eV_against_the_top_on_the_structures_mesh": -0.14, "parting_C1–Si5_Å": 2.12, "bonded": "C to 1 Sc; Si to 2 Sc; H to 1 Sc"}, "top": {"eV_against_the_top_on_the_structures_mesh": 0.0, "parting_C1–Si5_Å": 2.75, "bonded": "C to 1 Sc; Si to 2 Sc; H to 1 Sc"}, "after": {"eV_against_the_top_on_the_structures_mesh": -0.36, "parting_C1–Si5_Å": 3.62, "bonded": "C to 2 Sc; H to 1 Sc (×2); Si to 2 Sc"}}, "at_the_top": {"bonds_to_the_slab_Å": {"C1–Sc(s)": [2.31], "Si5–Sc(s)": [2.75, 2.8], "H6–Sc(s)": [2.06]}, "own_bonds_Å": {"C1–H2": 1.1, "C1–H3": 1.12, "C1–H4": 1.1, "Si5–H6": 1.61, "Si5–H7": 1.51, "Si5–H8": 1.51}, "bader_charge_e": -1.17, "bader_charges_e": {"C1": -0.46, "H2": -0.02, "H3": -0.12, "H4": -0.01, "Si5": 1.47, "H6": -0.7, "H7": -0.66, "H8": -0.67}, "work_function_eV": {"clean": 2.93, "with_it": 3.84}, "d_band_centre_of_the_bonded_atoms_when_clean_eV": 1.38, "largest_move_of_a_slab_atom_Å": 0.27, "wavenumbers_cm-1": "114i 59 71 134 156 256 296 339 380 418 503 636 856 893 1079 1135 1325 1376 1554 2055 2066 2735 2942 2996", "structure_Å": "C1 0.00 0.00 2.40; H2 0.73 -0.66 2.90; H3 -0.83 -0.66 2.03; H4 -0.47 0.63 3.17; Si5 1.75 2.12 2.35; H6 2.83 3.31 2.17; H7 2.53 1.31 3.35; H8 0.75 2.91 3.16; Sc(s) 0.57 0.67 0.26; Sc(s) 2.92 3.23 0.11"}}, "run_times": ["a search for a fragment's poses with the learned potential PET-MAD (72 atoms): 148 s on 16 vCPUs (AMD EPYC).", "a search for a step's saddles with the learned potential PET-MAD (72 atoms): 1,039 s on 16 vCPUs (AMD EPYC).", "rev-vdW-DF2 search for a saddle and its ends in our DFT code, with the learned potential PET-MAD choosing the steps, 2 runs (72 atoms): 336 to 811 s each on 16 vCPUs (AMD EPYC).", "rev-vdW-DF2 relaxation of a slab in our DFT code (64 atoms): 66 s on 16 vCPUs (Intel Xeon).", "rev-vdW-DF2 single point on a slab in our DFT code, with a search for lower electronic states, 3 runs (64 to 72 atoms): 26 to 467 s each on 16 vCPUs (AMD EPYC, Intel Xeon).", "r²SCAN+rVV10 single point on a slab in our DFT code, with a search for lower electronic states, 2 runs (64 to 72 atoms): 99 to 148 s each on 16 vCPUs (AMD EPYC).", "optB88-vdW single point on a slab in our DFT code, with a search for lower electronic states, 2 runs (64 to 72 atoms): 34 to 46 s each on 16 vCPUs (AMD EPYC).", "RPBE single point on a slab in our DFT code, with a search for lower electronic states, 2 runs (64 to 72 atoms): 26 to 48 s each on 16 vCPUs (AMD EPYC, Intel Xeon).", "searches for saddles and their ends with a learned potential, and not DFT (72 atoms): 24 s on one shared H100.", "rev-vdW-DF2 force constants of an adsorbate by finite differences in our DFT code, 2 runs (72 atoms): 267 to 411 s each on 16 vCPUs (AMD EPYC)."]}